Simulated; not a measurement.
{"formula": "Mg3In13", "space_group": "Amm2", "property": "plasma frequency and Fermi velocity", "method": {"name": "r²SCAN", "program": "The DFT code and BoltzTraP2 26.3.1", "known_error": "In our tests on 28 metals, its plasma frequencies missed the measured ones by 13% in the median and were mostly too high, most of all in the magnets Fe and FeSn, at 1.7 and 2.6 times the measured."}, "notes": ["BoltzTraP2 interpolated the bands from 12348 irreducible k-points. The sums over the Fermi surface are at 300 K, without spin–orbit coupling. The plasma frequency is Drude's, unscreened. All electrons are taken to have one mean free path λ, which isn't calculated. Correlations that make electrons heavier are left out."], "structure": {"cell": {"a": 9.401, "b": 9.281, "c": 9.136}, "sites": [["Mg", "2a", 0, 0, 0], ["Mg", "4c", 0.2537, 0, 0.263], ["In", "2a", 0, 0, 0.5009], ["In", "2b", 0.5, 0, 0.0163], ["In", "2b", 0.5, 0, 0.5164], ["In", "4c", 0.2408, 0, 0.754], ["In", "4d", 0, 0.2377, 0.2521], ["In", "4e", 0.5, 0.2478, 0.2657], ["In", "8f", 0.2452, 0.2423, 0.0076]], "relaxed_in": "r²SCAN", "starting_structure": "a calculated one from the Alexandria database"}, "values": {"plasma_frequency_eV": 6.56, "rms_fermi_velocity_1e5_m_per_s": 10.5, "resistivity_times_mean_free_path_1e-16_ohm_m2": 12.9, "lowest_plasma_frequency_eV": 6.4, "highest_plasma_frequency_eV": 6.72, "resistivity_times_mean_free_path_along_best_axis_1e-16_ohm_m2": 12.5, "resistivity_times_mean_free_path_along_worst_axis_1e-16_ohm_m2": 13.3}, "ground_state": {"method": "r²SCAN", "program": "dft", "energy_above_hull_meV_per_atom": 29, "magnetic_order": "none"}, "notes_on_the_results": {"notes": ["The plasma frequency is 6.72 eV along b, 6.55 along c and 6.40 along a, with a root mean square of 6.56. On their own k-mesh, these sums have 0.37 states per eV and atom at the Fermi level.", "The resistivity times λ is 12.5 × 10⁻¹⁶ Ω m² along b, 13.0 along c and 13.3 along a, with a harmonic mean of 12.9.", "The remaining notes are on the crystal's structure and ground state.", "Another structure of this formula, one built by analogy with a form of Mg₃CdIn₁₂, in space group P4/mmm, lies 7 meV per atom below the crystal."]}, "run_times": {"this_property": ["r²SCAN single point with band energies, 22 runs (16 atoms, 108 k-points): from 30 s (bands at 42 k-points) to 4.6 min (bands at 1,544 k-points) on 16 vCPUs, summing to 50 min.", "BoltzTraP2, band interpolation and Boltzmann transport, 5 runs (16 atoms): from 9 s (11 bands, 42 irreducible k-points) to 30 s (12 bands, 1,590 irreducible k-points) on 4 vCPUs (AMD EPYC), summing to 82 s.", "BoltzTraP2, band interpolation and Boltzmann transport, 2 runs (16 atoms, 12 bands): 68 s (4,431 irreducible k-points) and 9.9 min (12,348 irreducible k-points) on 32 vCPUs.", "Together these used 19 vCPU-hours."]}}